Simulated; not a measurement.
{"formula": "Fr2AsBr5", "space_group": "I4mm", "property": "refractive index and optical absorption", "method": {"name": "r²SCAN+rVV10 by independent particles, moved to HSE06's gap, without excitons, local fields, phonons or spin–orbit coupling", "program": "dft", "known_error": "In our tests on 54 crystals with direct gaps over 1.2 eV, it missed the refractive index measured below the gap by 3% on average, while Abbe numbers were about a quarter too high, and absorption near the edge was often only half the measured."}, "notes": ["The onsets share the error of HSE06's gap. In our tests on 150 semiconductors to which it gave 1 to 4 eV, HSE06 missed the measured gap by 0.3 eV on average, and was up to about 1 eV too narrow in ionic ones.", "Coordinates of k are in the reciprocal axes of the conventional cell.", "The remaining notes are on the crystal's structure and ground state.", "Nearly all the compounds of Fr from which the hull is built are copies of like elements' compounds, so a missing competing phase is likelier than usual.", "The gap of a halide in r²SCAN+rVV10 is typically 25 to 35% too narrow, by our tests."], "caution": "Some of these results are doubtful; see the notes after them.", "values": {"refractive_index_at_long_wavelengths": 1.96, "electronic_permittivity": 3.83, "refractive_index_at_589_nm": 2.05, "refractive_index_at_589_nm_by_polarisation": {"across c": 2.13, "along c": 1.87}, "birefringence_at_long_wavelengths": 0.196, "birefringence_at_589_nm": 0.256, "abbe_number": 13, "onset_of_direct_absorption_at_1_per_μm_eV": 3.6, "onset_above_band_gap_eV": 0.24, "onset_of_direct_absorption_at_10_per_μm_eV": 3.64, "direct_absorption_at_589_nm_per_μm": 0, "efficiency_of_an_ideal_solar_cell_0.5_μm_thick_by_direct_absorption_percent": 0.8}, "structure": {"cell": {"a": 7.994, "c": 9.939}, "sites": [["Fr", "4b", 0, 0.5, 0], ["As", "2a", 0, 0, 0.2336], ["Br", "2a", 0, 0, 0.9948], ["Br", "8c", 0.2353, 0.2353, 0.25]], "relaxed_in": "r²SCAN+rVV10", "starting_structure": "a guess, made by putting other elements into another crystal's structure, with its cell estimated from like compounds, by learned potentials and a fit to DFT's volumes"}, "ground_state": {"method": "r²SCAN+rVV10", "program": "dft", "energy_above_hull_meV_per_atom": 43, "magnetic_order": "none"}, "notes_on_the_results": {"notes": ["Every transition is moved up by 0.60 eV, which makes the least direct gap 3.60 eV, as in HSE06. The band gap in HSE06 is 3.36 eV, and without phonons nothing is absorbed between the two.", "The transition across r²SCAN+rVV10's least direct gap, at the zone-boundary point k = (0.5, 0, 0.5), is allowed: its Kane energy 2|p|²/m is 1.29 eV, as a mean over polarisations (1.9 across c and 0.11 along c).", "The polarisations' onsets lie close together: their spread, from where one reaches 1 per μm to where all do, is 0.01 eV.", "Up to 11 eV, the mean ε₂, smoothed by 0.1 eV, has 5 peaks, of which the lowest in energy and the most prominent are 2.5 at 3.8 eV, 7.1 at 4.6 eV, 4.3 at 5.5 eV and 4.0 at 9.4 eV.", "Spin–orbit coupling, which is left out, narrows the least direct gap by 0.05 eV, and may move the onsets by as much."]}, "run_times": {"this_property": ["HSE06 single point with band energies (8 atoms, 3×3×3 k-mesh, bands at 4 k-points): 12 s on 16 vCPUs (AMD EPYC).", "r²SCAN+rVV10 single point with independent-particle optics, 2 runs (8 atoms, 75 k-points): 33 s (1 k-point for the optics, 22 empty bands) and 1.8 min (54 empty bands, k·p interpolation between the k-points) on 4 vCPUs (AMD EPYC).", "Together these used 12 vCPU-minutes."]}}